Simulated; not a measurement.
{"formula": "As2Se2S", "space_group": "R3m", "property": "phonon spectrum", "method": {"name": "harmonic phonons by finite displacements in r²SCAN+rVV10", "program": "Our DFT code for the forces and phonopy 4.13 for the interpolation, with our own scripts for the force constants and sums", "known_error": "In our tests of r²SCAN, 11 of 136 crystals with a measured structure had an imaginary mode, and in 7 crystals whose lowest mode was at 20i to 73i cm⁻¹, VASP's lay within 9 cm⁻¹ of it."}, "notes": ["The force constants are from frozen waves at 4 distinct wavevectors, on a superlattice that is at least 7 Å across.", "The LO–TO splitting is from Born charges and ε∞ found by perturbation theory in our DFT code with r²SCAN.", "The optical frequencies at Γ are without the shift of the longitudinal modes.", "The zone's boundary is listed only where a wave doubles the cell.", "The dispersion's lines are in the reciprocal axes of the conventional cell, and run from Γ up to the wave that doubles the primitive cell. A point with * is interpolated, which is least sure for the lowest branches, and can make a real mode imaginary. At ζ = 0 the longitudinal modes have their shift for that direction. On a superlattice under 10 Å across, a low mode with * can be off by half or more, as one was in our test of HfVGe.", "A negative frequency is an imaginary one.", "Wavevectors q are in the reciprocal axes of the conventional cell."], "caution": "Some of these results are doubtful; see the notes after them.", "structure": {"cell": {"a": 3.719, "c": 27.732}, "sites": [["As", "3a", 0, 0, 0], ["As", "3a", 0, 0, 0.2053], ["Se", "3a", 0, 0, 0.3865], ["Se", "3a", 0, 0, 0.602], ["S", "3a", 0, 0, 0.8248]], "relaxed_in": "r²SCAN+rVV10", "starting_structure": "a calculated one from the Open Quantum Materials Database"}, "values": {"has_imaginary_modes": true, "most_imaginary_frequency_cm-1": -82, "most_imaginary_at": "q = (1/2, 0, 1/2)", "highest_frequency_cm-1": 300, "optical_frequencies_at_gamma_cm-1": [-61, -61, 70, 70, 114, 152, 152, 175, 185, 185, 247, 297], "highest_longitudinal_frequency_at_gamma_cm-1": 300, "frequencies_at_zone_boundary_cm-1": {"q = (1/2, 0, 1/2)": [-82, -77, 83, 90, 104, 108, 121, 130, 141, 151, 168, 169, 191, 212, 257], "q = (0, 1/2, 1)": [-81, -71, 82, 93, 107, 110, 119, 120, 142, 153, 170, 170, 191, 216, 256], "q = (0, 0, 3/2)": [-27, -27, 35, 38, 38, 73, 73, 106, 152, 152, 183, 183, 185, 256, 300]}, "dispersion_cm-1": {"(ζ, 0, 0)": {"ζ = 0": [-61, 0, 0, 0, 67, 70, 114, 151, 152, 175, 176, 185, 238, 247, 297], "ζ = 3/8*": [-62, -61, 75, 89, 110, 111, 124, 132, 140, 160, 163, 166, 205, 218, 259], "ζ = 3/4*": [20, 33, 71, 74, 105, 113, 124, 130, 146, 157, 160, 195, 221, 240, 269], "ζ = 9/8*": [-21, 25, 52, 62, 83, 89, 103, 146, 159, 163, 175, 182, 231, 251, 287], "ζ = 3/2": [-81, -71, 82, 93, 107, 110, 119, 120, 142, 153, 170, 170, 191, 216, 256]}, "(ζ, ζ, 0)": {"ζ = 0": [-61, 0, 0, 0, 67, 70, 114, 151, 152, 175, 176, 185, 238, 247, 297], "ζ = 1/6*": [-40, 41, 75, 85, 108, 113, 123, 131, 141, 149, 160, 194, 214, 233, 258], "ζ = 1/4*": [-42, 37, 74, 98, 109, 113, 130, 134, 137, 144, 156, 166, 191, 210, 237], "ζ = 1/3*": [43, 49, 64, 100, 106, 122, 128, 136, 141, 143, 151, 154, 186, 193, 225], "ζ = 1/2": [-81, -71, 82, 93, 107, 110, 119, 120, 142, 153, 170, 170, 191, 216, 256]}, "(0, 0, ζ)": {"ζ = 0": [-61, -61, 0, 0, 0, 70, 70, 115, 152, 152, 183, 185, 185, 255, 300], "ζ = 3/8*": [-56, -56, 9, 9, 13, 70, 70, 114, 152, 152, 184, 185, 185, 255, 300], "ζ = 3/4*": [-43, -43, 20, 20, 24, 71, 71, 111, 152, 152, 184, 184, 184, 256, 300], "ζ = 9/8*": [-31, -31, 32, 33, 33, 72, 72, 108, 152, 152, 183, 183, 185, 256, 300], "ζ = 3/2": [-27, -27, 35, 38, 38, 73, 73, 106, 152, 152, 183, 183, 185, 256, 300]}}, "density_of_states": {"bin_width_cm-1": 20, "percent_of_modes": [1, 3, 2, 7, 7, 12, 14, 14, 8, 6, 6, 4, 5, 2, 1], "percent_imaginary": 8.5}, "mean_frequency_cm-1": null, "zero_point_energy_meV_per_atom": null, "vibrational_entropy_J_per_K_mol_atoms": null, "isochoric_heat_capacity_J_per_K_mol_atoms": null}, "ground_state": {"method": "r²SCAN+rVV10", "program": "our DFT code", "energy_above_hull_meV_per_atom": 79, "magnetic_order": "none"}, "notes_on_the_results": {"notes": ["There are imaginary modes at 4 of the 4 wavevectors that were calculated. The lowest calculated mode is 82i cm⁻¹ at q = (1/2, 0, 1/2). It has 73% of its kinetic energy on As and 19% on S, and moves the atoms mostly perpendicular to c. As moves furthest. So the crystal would distort at 0 K, unless zero-point motion prevents it. Heat can make such a structure stable, which harmonic phonons can't show.", "The sums over the modes don't count as values, since they need every mode to be real. With every imaginary mode, which is 8.5% of all, taken as a real one of the same size, the sums over the zone give a mean frequency of 135 cm⁻¹, a zero-point energy of 25.2 meV per atom, and at 298 K an entropy of 39.7 and a heat capacity of 23.9 J/(K·mol of atoms).", "The remaining notes are on the crystal's structure and ground state.", "Another structure of this formula, one from our own calculations in space group P1, lies 77 meV per atom below the crystal.", "At its size, the gap in r²SCAN+rVV10 is typically 20 to 40% too narrow, by our tests, and can be under half the real one."]}, "run_times": {"this_property": ["Our DFT code, r²SCAN+rVV10 single point (5 atoms, 784 k-points): 21 s on 4 vCPUs (AMD EPYC).", "Our DFT code, r²SCAN+rVV10 single point, 35 runs: from 16 s (5 atoms, 784 k-points) to 34 s (10 atoms, 392 k-points) on 16 vCPUs, summing to 15 min.", "Our DFT code, r²SCAN DFPT permittivity and Born charges with their ground state (5 atoms, 338 k-points, 1,728-point k-mesh for the density and further k-points of its own for the field's response): 39 s on 16 vCPUs (AMD EPYC).", "phonopy, phonon spectrum and thermal properties from given force constants (5 atoms): 2 s on 4 vCPUs (AMD EPYC).", "phonopy, phonon density of states from given force constants (5 atoms): 2 s on 4 vCPUs (AMD EPYC).", "phonopy, phonon dispersion from given force constants (5 atoms): 2 s on 4 vCPUs (AMD EPYC).", "Together these used 4.2 vCPU-hours."]}}